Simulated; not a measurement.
{"formula": "SrMgAu2Zn", "space_group": "I-4m2", "property": "Bader charges", "method": {"name": "r²SCAN, with Bader's analysis of the density", "program": "our DFT code", "known_error": "In our tests on over 100 crystals, our DFT code's and VASP's mean charges of an element differed by 0.01 e in the median, and by about 0.3 e at most, in perchlorates, where our DFT code's match a calculation with all the electrons."}, "notes": ["A Bader charge is not an oxidation state: in a salt it's usually smaller, and in an alloy it also counts how the atoms share the space.", "Our own script averages the atoms' charges, and gives any maximum of the density on a bond between two like atoms of a non-metal or metalloid to those atoms.", "Electrons between the atoms, as in an electride, count as an atom's unless the density has a maximum there.", "The values leave out spin–orbit coupling."], "structure": {"cell": {"a": 4.258, "c": 12.293}, "sites": [["Sr", "2a", 0, 0, 0], ["Mg", "2c", 0, 0.5, 0.25], ["Au", "4e", 0, 0, 0.3843], ["Zn", "2d", 0, 0.5, 0.75]], "relaxed_in": "r²SCAN", "starting_structure": "a calculated one from the Open Quantum Materials Database"}, "values": {"mean_charges_e": {"Sr": 1.43, "Mg": 1.52, "Au": -1.52, "Zn": 0.07}, "mean_basin_volumes_Å3": {"Sr": 19.3, "Mg": 6.9, "Au": 33.3, "Zn": 18.6}}, "ground_state": {"method": "r²SCAN", "program": "our DFT code", "energy_above_hull_meV_per_atom": 8, "magnetic_order": "none"}, "run_times": {"this_property": ["Our DFT code, r²SCAN single point with Bader charges (5 atoms, 800 k-points): 18 s on 4 vCPUs (AMD EPYC)."]}}